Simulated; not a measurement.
{"material": "Pm-3m PrMg(110) on P4/mcc TaTe₄(100)", "family": "joints between two conductors", "design": {"substrate": "TaTe4", "film": "PrMg", "fit": 1}, "method": "One abrupt interface between two stoichiometric slabs in vacuum, at 0 K, with the film strained to the substrate. Indices are on the axes of each space group's standard setting. Each crystal was relaxed beforehand in r²SCAN+rVV10 in VASP. The learned potential PET-MAD ranked its faces and endings, and with D3 chose the arrangement, and but for magnetic metals and some other magnets set the film's thinning and inner displacements and each slab's far face, which DFT holds as they are. r²SCAN+rVV10 in our DFT code (PAW, 480 eV, dipole correction) relaxed up to 6 Å on each side of the interface, and the same atoms of each slab alone, for up to three pairs of endings. The values are those of the pair with the highest work of separation less the cost of its two cuts, which is the potential's less what the bare slabs gain in DFT.", "check_against_measurements": {"summary": "The works were compared with published values for 30 pairs. The 6 pairs of solid elements, whose values rest on estimated surface energies, were 0.27 J/m² off (root mean square), but the 24 of a metal on a carbide, nitride or boride, mostly measured as liquid drops and then raised by 28% (the median by which the solid metals' calculated surface energies exceed their liquids' measured surface tensions), were 1.3 J/m² too high on average, and their differences hardly beat predicting none (1.15 against 1.26 J/m²). The work functions of 41 faces, nearly all of elements, were 0.31 eV off, and 0.11 eV too low on average. Works between other compounds, and the distance, are unchecked. About a fifth of the library was added after this comparison: most of its magnets, ordered alloys and semimetals, every crystal of over 24 atoms, and those with Pr, Nd or a noble gas.", "properties": {"work of separation": {"bar": "missed, with an error in a change of 1.18 J/m², against a bar of 0.45 and 1.44 for predicting no change", "least_change_taken_as_resolved": "1.45 J/m²"}, "contact potential": {"bar": "missed, with an error in a change of 0.41 eV, against a bar of 0.30 and 0.82 for predicting no change", "least_change_taken_as_resolved": "0.45 eV"}}}, "warnings": ["The 4f electrons of Pr are held in the core, as for a trivalent atom, by pslibrary's PAW files with an added f projector that was set by agreement with VASP.", "Nothing tests how far the two crystals would react in time, or whether this interface could be grown. Other faces, endings or oxygen contents can give very different values."], "caution": "Some of these results are doubtful; see the notes after them.", "substrate": {"formula": "TaTe4", "space_group": "P4/mcc", "lattice_lengths_A": [6.552, 6.552, 6.866], "face": "(100)", "cells_in_the_ending": 1, "outer_planes_before_relaxing": "Te₂, Te₂ at 1.2 Å, Ta₂ at 2.1 Å", "on_the_relaxed_bare_face": "each element's outermost atom lies at a depth of 0.0 Å for Te and 2.2 Å for Ta", "bare_work_function_eV": 4.92}, "film": {"formula": "PrMg", "space_group": "Pm-3m", "lattice_lengths_A": [3.909, 3.909, 3.909], "face": "(110)", "cells_in_the_ending": 1, "outer_planes_before_relaxing": "PrMg, PrMg at 2.8 Å", "on_the_relaxed_bare_face": "each element's outermost atom lies at a depth of 0.0 Å for Mg and 0.2 Å for Pr", "note": "The lattice lengths are the unstrained crystal's, and the bare levels the strained film's.", "bare_work_function_eV": 3.44}, "fit": "6 cells of PrMg(110) on 3 of TaTe₄(100), with [1-11] along [001], in 134.9 Å² and 120 atoms; the film is strained by +2.6% and +1.4% in the plane and −1.2% along its normal", "values": {"work_of_separation_J_per_m2": 1.96, "shortest_distance_across_A": 2.7, "contact_potential_eV": -1.47}, "standard_errors": {}, "definitions": {"work_of_separation_J_per_m2": "The energy to part the interface into two relaxed slabs, with the film still strained.", "shortest_distance_across_A": "The shortest distance between an atom of the substrate and one of the film.", "contact_potential_eV": "The film's work function less the substrate's, on the bare faces that join."}, "search": ["the learned potential PET-MAD, with D3's dispersion, relaxed 32 placings, and has a work of separation of 1.70 J/m² for this one", "TaTe₄ ends, before relaxing and in one cell of its face, in Te₂, Te₂ at 1.2 Å, Ta₂ at 2.1 Å", "PrMg ends, before relaxing and in one cell of its face, in PrMg, PrMg at 2.8 Å", "the potential has no spin, and was given La in place of Pr"], "other_endings": [], "bonding": "shortest distance across 2.70 Å (Mg–Te, the film's atom first); contacts within 1.17 times their covalent radii and 0.7 Å of both atoms' shortest: Mg–Te 11.9 per nm² at 2.70–3.26 Å, Pr–Te 14.8 per nm² at 3.03–3.53 Å, Mg–Ta 0.7 per nm² at 3.19 Å", "structure": {"cell_A": [[0.0, 6.866, 0.0], [-19.655, 0.0, 0.0], [0.0, 0.0, 38.4]], "symbols": "Te Te Te Te Ta Ta Te Te Te Te Te Te Te Te Ta Ta Te Te Te Te Te Te Te Te Ta Ta Te Te Te Te Te Te Te Te Ta Ta Te Te Te Te Te Te Te Te Ta Ta Te Te Te Te Te Te Te Te Ta Ta Te Te Te Te Pr Mg Pr Mg Pr Mg Pr Mg Pr Mg Pr Mg Pr Mg Pr Mg Pr Mg Pr Mg Pr Mg Pr Mg Pr Mg Pr Mg Pr Mg Pr Mg Pr Mg Pr Mg Pr Mg Pr Mg Pr Mg Pr Mg Pr Mg Pr Mg Pr Mg Pr Mg Pr Mg Pr Mg Pr Mg Pr Mg", "substrate_atoms": 60, "positions_from_the_learned_potential_A": [[-7.18, 0.0, 7.24], [-12.48, 3.44, 7.24], [-11.02, 0.0, 8.35], [-8.64, 3.44, 8.35], [-13.11, 5.16, 9.44], [-13.1, 1.72, 9.44], [-8.71, 0.01, 10.32], [-10.95, 3.44, 10.31], [-12.08, 0.0, 11.54], [-7.58, 3.44, 11.54], [-7.44, 6.72, 13.66], [-12.24, 3.44, 13.76], [-10.82, 0.01, 14.76], [-8.74, 3.34, 14.77], [-13.01, 5.45, 15.75], [-13.01, 1.43, 15.76], [-8.58, 6.73, 16.72], [-11.52, 3.54, 17.08], [-11.95, 0.29, 18.21], [-7.61, 3.14, 17.95], [-0.63, 0.0, 7.24], [-5.93, 3.44, 7.24], [-4.47, 0.0, 8.35], [-2.09, 3.44, 8.35], [-6.55, 5.16, 9.44], [-6.55, 1.72, 9.44], [-2.15, 0.01, 10.32], [-4.4, 3.44, 10.31], [-5.53, 0.0, 11.54], [-1.03, 3.44, 11.54], [-1.02, 0.06, 13.75], [-5.51, 3.35, 13.57], [-4.58, 6.75, 14.97], [-2.07, 3.46, 14.96], [-6.58, 4.84, 15.77], [-6.63, 1.79, 15.65], [-2.25, 0.07, 17.0], [-4.41, 3.22, 16.81], [-5.72, 6.3, 18.31], [-0.87, 3.61, 18.12], [-13.73, 0.0, 7.24], [-19.03, 3.44, 7.24], [-17.57, 0.0, 8.35], [-15.19, 3.44, 8.35], [-0.0, 5.16, 9.44], [-0.0, 1.72, 9.44], [-15.26, 0.01, 10.32], [-17.5, 3.44, 10.31], [-18.63, 0.0, 11.54], [-14.13, 3.44, 11.54], [-14.11, 0.03, 13.57], [-18.82, 3.48, 13.83], [-17.56, 0.07, 14.93], [-14.98, 3.42, 15.2], [-0.03, 5.38, 15.91], [-0.04, 1.62, 15.92], [-15.14, 6.8, 16.94], [-17.57, 3.55, 16.81], [-18.75, 0.14, 18.2], [-15.19, 2.74, 19.51], [-16.75, 0.01, 31.15], [-16.75, 3.44, 31.16], [-15.11, 2.3, 28.46], [-18.38, 1.16, 28.48], [-16.75, 0.01, 25.69], [-16.75, 3.44, 25.69], [-15.21, 2.67, 22.79], [-18.26, 1.1, 22.76], [-16.33, 6.4, 19.98], [-17.8, 3.11, 19.98], [-0.37, 2.29, 31.15], [-0.37, 5.73, 31.16], [-18.38, 4.59, 28.46], [-2.0, 3.44, 28.48], [-0.37, 2.29, 25.69], [-0.37, 5.73, 25.69], [-18.25, 4.6, 23.1], [-1.92, 3.59, 22.86], [-0.86, 1.59, 20.44], [-0.11, 5.28, 20.42], [-6.92, 0.01, 31.15], [-6.92, 3.44, 31.16], [-5.28, 2.3, 28.46], [-8.55, 1.16, 28.48], [-6.92, 0.01, 25.69], [-6.92, 3.44, 25.69], [-5.15, 2.49, 22.82], [-8.68, 1.29, 23.12], [-6.99, 1.08, 20.53], [-6.76, 4.44, 20.34], [-3.65, 4.58, 31.15], [-3.64, 1.15, 31.16], [-2.0, 0.01, 28.46], [-5.28, 5.73, 28.48], [-3.65, 4.58, 25.69], [-3.65, 1.15, 25.69], [-2.07, 0.05, 22.86], [-5.32, 5.86, 22.79], [-3.4, 4.78, 19.67], [-3.92, 1.34, 19.76], [-10.2, 2.29, 31.15], [-10.2, 5.73, 31.16], [-8.55, 4.59, 28.46], [-11.83, 3.44, 28.48], [-10.2, 2.29, 25.69], [-10.2, 5.73, 25.69], [-8.72, 4.69, 22.92], [-11.83, 3.1, 22.83], [-10.08, 2.46, 19.87], [-9.63, 5.94, 19.92], [-13.47, 4.58, 31.15], [-13.47, 1.15, 31.16], [-11.83, 0.01, 28.46], [-15.1, 5.73, 28.48], [-13.47, 4.58, 25.69], [-13.47, 1.15, 25.69], [-11.59, 6.55, 22.97], [-14.88, 6.09, 22.91], [-12.87, 4.72, 19.88], [-13.21, 1.15, 20.66]], "relaxed_positions_A": [[-7.18, 0.0, 7.24], [-12.48, 3.44, 7.24], [-11.02, 0.0, 8.35], [-8.64, 3.44, 8.35], [-13.11, 5.16, 9.44], [-13.1, 1.72, 9.44], [-8.71, 0.01, 10.32], [-10.95, 3.44, 10.31], [-12.08, 0.0, 11.54], [-7.58, 3.44, 11.54], [-7.5, 7.01, 13.66], [-12.28, 3.29, 13.85], [-10.97, -0.16, 15.02], [-8.82, 3.65, 15.16], [-13.14, 5.27, 15.81], [-13.18, 1.22, 15.74], [-8.51, 7.05, 16.64], [-11.75, 3.11, 17.48], [-10.74, -0.21, 19.52], [-7.17, 2.26, 18.63], [-0.63, 0.0, 7.24], [-5.93, 3.44, 7.24], [-4.47, 0.0, 8.35], [-2.09, 3.44, 8.35], [-6.55, 5.16, 9.44], [-6.55, 1.72, 9.44], [-2.15, 0.01, 10.32], [-4.4, 3.44, 10.31], [-5.53, 0.0, 11.54], [-1.03, 3.44, 11.54], [-0.93, -0.1, 13.76], [-5.54, 3.62, 13.58], [-4.69, 7.07, 15.09], [-1.81, 3.3, 15.05], [-6.63, 5.14, 15.76], [-6.64, 2.16, 15.72], [-2.06, -0.11, 17.04], [-4.34, 3.66, 16.68], [-6.26, 5.58, 18.64], [-0.75, 3.74, 18.39], [-13.73, 0.0, 7.24], [-19.03, 3.44, 7.24], [-17.57, 0.0, 8.35], [-15.19, 3.44, 8.35], [-0.0, 5.16, 9.44], [-0.0, 1.72, 9.44], [-15.26, 0.01, 10.32], [-17.5, 3.44, 10.31], [-18.63, 0.0, 11.54], [-14.13, 3.44, 11.54], [-14.24, -0.2, 13.66], [-18.75, 3.32, 13.82], [-17.36, -0.12, 15.17], [-15.15, 3.28, 15.28], [0.13, 5.23, 15.92], [0.16, 1.35, 15.99], [-14.53, 6.75, 17.78], [-17.53, 3.36, 16.92], [-18.65, 0.27, 18.62], [-15.73, 3.45, 20.75], [-16.13, -0.19, 31.47], [-16.13, 3.24, 31.48], [-14.49, 2.1, 28.78], [-17.76, 0.96, 28.8], [-16.13, -0.19, 26.0], [-16.13, 3.24, 26.0], [-14.47, 1.93, 23.3], [-18.02, 0.79, 23.19], [-16.23, 6.71, 20.47], [-18.36, 2.7, 20.14], [0.25, 2.09, 31.47], [0.25, 5.53, 31.48], [-17.77, 4.39, 28.78], [-1.39, 3.24, 28.8], [0.24, 2.09, 26.0], [0.24, 5.53, 26.0], [-17.71, 4.23, 23.27], [-1.31, 3.24, 22.97], [-1.81, 1.24, 20.0], [0.03, 5.4, 20.74], [-6.31, -0.19, 31.47], [-6.3, 3.24, 31.48], [-4.66, 2.1, 28.78], [-7.94, 0.96, 28.8], [-6.31, -0.19, 26.0], [-6.31, 3.24, 26.0], [-4.5, 2.18, 23.4], [-7.91, 0.95, 23.2], [-5.62, 0.69, 20.84], [-6.33, 3.85, 20.91], [-3.03, 4.38, 31.47], [-3.03, 0.95, 31.48], [-1.39, -0.19, 28.78], [-4.66, 5.53, 28.8], [-3.03, 4.38, 26.0], [-3.03, 0.95, 26.0], [-1.6, -0.25, 23.32], [-4.75, 5.51, 23.23], [-3.3, 4.8, 19.85], [-4.57, 1.09, 17.9], [-9.58, 2.09, 31.47], [-9.58, 5.53, 31.48], [-7.94, 4.39, 28.78], [-11.21, 3.24, 28.8], [-9.58, 2.09, 26.0], [-9.58, 5.53, 26.0], [-8.07, 4.28, 23.48], [-11.4, 3.29, 23.09], [-9.78, 2.73, 20.18], [-8.45, 5.95, 20.77], [-12.86, 4.38, 31.47], [-12.86, 0.95, 31.48], [-11.21, -0.19, 28.78], [-14.49, 5.53, 28.8], [-12.86, 4.38, 26.0], [-12.86, 0.95, 26.0], [-11.14, 6.68, 22.91], [-14.34, 5.44, 23.22], [-13.07, 4.7, 19.78], [-13.03, 1.28, 20.31]], "largest_force_eV_per_A": 0.059}, "notes_on_the_results": {"warnings": ["The joined cell has rearranged, moving an atom of Te in TaTe₄ by 3.3 Å and an atom of Mg in PrMg by 3.1 Å, and another search could end elsewhere.", "The crystals have begun to react or mix, and the values include that. These atoms have lost at least half of their shortest bonds to their own crystal, and are bonded to the other: 2 Te of TaTe₄ (from Ta to Mg), 1 Te of TaTe₄ (from Te to Pr) and 1 Mg of PrMg (from Pr to Te).", "In the joined cell, through much of the slab of TaTe₄, some distances between neighbours have changed by about 0.5 Å beyond any strain, so it may no longer have the structure that is named."]}, "run_times": ["structure search with the learned potential PET-MAD and D3 (120 atoms): 287 s on 16 vCPUs (AMD EPYC).", "r²SCAN+rVV10 relaxation of a slab in our DFT code, 3 runs (60 to 120 atoms): 114 to 1,395 s each on 16 vCPUs (AMD EPYC, Intel Xeon).", "r²SCAN+rVV10 single point of a slab in our DFT code, 2 runs (60 to 120 atoms): 45 to 327 s each on 16 vCPUs (AMD EPYC).", "r²SCAN+rVV10 relaxation of a slab in our DFT code (60 atoms): 267 s on 16 vCPUs (AMD EPYC).", "r²SCAN+rVV10 single point of a slab in our DFT code (60 atoms): 185 s on 16 vCPUs (AMD EPYC)."]}